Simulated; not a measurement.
{"formula": "SrCu3Fe4O12", "space_group": "Im-3", "property": "surface energy and work function", "of": {"face": "(1 0 0)", "terminations": ["4 O, with 4 Fe at 0.46 Å beneath it as cut", "SrCu3O4, with 4 O at 1.36 Å beneath it as cut"]}, "method": {"name": "r²SCAN on a slab", "program": "dft", "known_error": "In our r²SCAN tests on four faces of Fe and Ni, work functions were 0.25 to 1.0 eV too low, and Fe's mean surface energy matched measurement; other magnets' are untested."}, "notes": ["The slab was started in the crystal's magnetic order, and no other was tried at the face.", "The surface stress is rough: in our test on one face of a metal, it went from 0.8 to 1.9 N/m with the mesh and the thickness.", "The moments are sizes, for each element's outermost atoms, however deep those lie. Each is within a sphere whose radius is about 0.4 of its atom's shortest bond, so a change in that bond at the face changes the value by that alone.", "The cut breaks 7.5 Cu–O (1.93 Å), 7.5 Fe–O (1.93 Å) and 7.5 Sr–O (2.60 Å) bonds per nm², besides 7.5 Cu–O (2.71 Å) contacts, for the two new faces together.", "The slab's two sides differ, so its energy and stress are their means, and any pair of numbers is in the order of the terminations.", "The slab's atoms weren't shaken in DFT, so any distortion that orders the orbitals at the face may have been missed. In our tests with a U on six faces whose ions have a choice of orbitals, shaking lowered two surface energies, by 12 and 23%.", "The slab is bare and stoichiometric. A learned potential (PET-OMat) chose its cut and starting positions, from which r²SCAN relaxed it, with its middle held. A reconstruction may have been missed, and no other thickness was tried.", "The remaining notes are on the crystal's structure and ground state.", "r²SCAN binds monovalent Cu in oxides too weakly against divalent Cu and the metal, by about 0.1 eV for each Cu atom in our test against measurement. So it makes Cu₂O unstable against CuO and Cu, though the real one is stable.", "Without a U, r²SCAN can turn an insulating oxide or halide with moments into a metal.", "r²SCAN can give a metal moments that are too large, or that the real one lacks, and can choose the wrong order."], "caution": "Some of these results are doubtful; see the notes after them.", "values": {"mean_surface_energy_J_per_m2": 1.21, "work_function_eV": [6.02, 3.73], "mean_tensile_surface_stress_averaged_over_directions_N_per_m": 0.9, "outer_atoms_move_out_from_slab_middle_A": [{"O": -0.06}, {"Sr": 0.28, "Cu": {"least": -0.87, "greatest": -0.02}, "O": {"least": -0.1, "greatest": 0.03}}], "moment_within_spheres_of_topmost_atoms_μB": [{"Fe": 3.1, "Cu": 0.53}, {"Fe": {"least": 2.63, "greatest": 3.38}, "Cu": 0.49}], "their_moment_within_spheres_in_the_crystal_μB": [{"Fe": 3.16, "Cu": 0.5}, {"Fe": 3.16, "Cu": 0.5}]}, "structure": {"cell": {"a": 7.28}, "sites": [["Sr", "2a", 0, 0, 0], ["Cu", "6b", 0, 0.5, 0.5], ["Fe", "8c", 0.25, 0.25, 0.25], ["O", "24g", 0, 0.1817, 0.3078]], "relaxed_in": "r²SCAN", "starting_structure": "a calculated one from the Materials Project", "slab": {"atoms": 60, "thickness_A": 10.9, "surface_cell": {"a": 7.28, "b": 7.28, "gamma": 90.0}}}, "ground_state": {"method": "r²SCAN", "program": "dft", "energy_above_hull_meV_per_atom": 11, "magnetic_order": "ferrimagnetic"}, "notes_on_the_results": {"notes": ["Relaxing forms new Cu–O bonds of 1.95 Å in place of severed ones.", "In r²SCAN+U (U = 2.5 eV on Fe) the crystal is a metal. Here it's relaxed and cut without the U, which our slabs keep only for closed shells, or for magnets with a clear gap. The slab's d or f electrons may still have settled in other orbitals than the crystal's, which isn't checked directly."]}, "run_times": {"this_property": ["The learned potential PET-OMat, first guess at the structure, which DFT may not use (20 atoms): 11 s on 4 vCPUs (AMD EPYC).", "The learned potential PET-OMat, screening and relaxations of candidate slabs, 4 runs: from 86 s (at most 96 atoms, 1 face) to 5.2 min (at most 137 atoms, 5 faces) on 16 vCPUs, summing to 13 min.", "r²SCAN relaxation in a fixed cell, 3 runs (spin-polarised, cell with vacuum): from 96 s (40 atoms, 36 k-points, 6 steps) to 25 min (80 atoms, 24 k-points, 9 steps) on 16 vCPUs, summing to 29 min.", "r²SCAN relaxation in a fixed cell (80 atoms, 24 k-points, spin-polarised, cell with vacuum, 7 steps): 18 s on one H100 GPU.", "r²SCAN single point, 5 runs (spin-polarised): from 2.1 min (20 atoms, 1,152 k-points) to 6.6 min (80 atoms, 54 k-points, cell with vacuum) on 16 vCPUs (AMD EPYC), summing to 17 min.", "r²SCAN single point, 2 runs (spin-polarised): 8 s (20 atoms, 1,053 k-points) and 19 s (80 atoms, 54 k-points, cell with vacuum) on one H100 GPU.", "Together these used 16 vCPU-hours and 44 s of an H100.", "These runs were for 4 cuts of its faces together."]}}